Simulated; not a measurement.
{"formula": "Bi2Mo3O12", "space_group": "P2_1/c", "property": "the electronic and static permittivities, Born charges and optical vibrations at Γ", "method": {"name": "the dielectric response, starting from the crystal as relaxed in PBE", "program": "our DFT code", "run_in": "PBE", "as_run": ["Our DFT code calculated the response to a field and the vibrations at Γ by perturbation theory in PBE, for the relaxed crystal."], "by_quantity": ["birefringence: PBE, of the electrons alone, at long wavelengths; in size", "refractive index: PBE, of the electrons alone, at long wavelengths"], "in_general": "Perturbation theory gives the electronic permittivity and, except in most magnets, the Born charges. Where it can't take the ground state's functional, another stands in. Harmonic vibrations give the ions' part. Against measurements, r²SCAN's electronic permittivity was typically 5% off (HSE06's 2%), at worst 31% high or 66% low, and the top frequency 3%. Across 120 crystals, r²SCAN's static permittivity was typically 4% off below 20, and 21% above. Our DFT code gives the electrons' response and force constants. A repeat uses VASP. Our own scripts take slopes where runs give only forces or Berry phases, impose symmetry and sum rules, find the modes, and apply Gonze and Lee's formulas."}, "notes": ["Our DFT code calculated the response to a field and the vibrations at Γ by perturbation theory in PBE, for the relaxed crystal."], "values": {"electronic_permittivity": 5.06, "static_permittivity": 39.2, "refractive_index": 2.249, "birefringence": 0.119, "lowest_optical_vibration_at_Γ_in_cm⁻¹": 32, "highest_vibration_at_Γ_without_the_longitudinal_shift_in_cm⁻¹": 948, "highest_vibration_at_Γ_with_the_longitudinal_shift_in_cm⁻¹": 949}, "structure": {"cell": {"a": 7.581, "b": 12.081, "c": 11.919, "beta": 108.13}, "sites": [["Bi", "4e", 0.0998, 0.1326, 0.4259], ["Bi", "4e", 0.261, 0.6293, 0.7334], ["Mo", "4e", 0.071, 0.6386, 0.4076], ["Mo", "4e", 0.2373, 0.1077, 0.7631], ["Mo", "4e", 0.413, 0.6227, 0.084], ["O", "4e", 0.0715, 0.194, 0.8079], ["O", "4e", 0.0588, 0.0621, 0.2241], ["O", "4e", 0.0981, 0.2268, 0.0653], ["O", "4e", 0.1691, 0.5668, 0.5456], ["O", "4e", 0.1208, 0.0455, 0.6203], ["O", "4e", 0.2371, 0.7046, 0.1256], ["O", "4e", 0.2372, 0.7276, 0.3803], ["O", "4e", 0.2913, 0.5416, 0.9593], ["O", "4e", 0.3046, 0.0044, 0.866], ["O", "4e", 0.4032, 0.1895, 0.454], ["O", "4e", 0.4825, 0.0339, 0.2992], ["O", "4e", 0.44, 0.1824, 0.7596]], "relaxed_in": "PBE", "starting_structure": "a calculated one from the Materials Project"}, "notes_on_the_results": {"notes": ["Electronic permittivity ε∞, with the ions held: 4.78 along b, and from 5.08 to 5.31 in the plane of a and c, with a mean of 5.06. Well below the gap and above the vibrations, the mean gives a refractive index of 2.249, and the birefringence is 0.119.", "Born charges in e, as means over directions, with their range over an element's sites: Bi +5.64 to +5.66, Mo +4.68 to +5.06, O −2.70 to −1.27.", "Static permittivity, with the ions free and the cell held: 36.7 along b, and from 35.2 to 45.8 in the plane of a and c, with a mean of 39.2. Of the 34.2 that the ions add to the mean, 5.18 comes from the vibration at 32 cm⁻¹ (kinetic energy 86% Bi), 4.89 from that at 56 cm⁻¹ (56% Bi, 26% Mo and 18% O) and 3.94 from that at 80 cm⁻¹ (43% Mo, 31% O and 26% Bi). The polar vibrations' mean frequency, weighted by what each adds and taken over inverse squares, is 56 cm⁻¹.", "Optical vibrations at Γ, without the longitudinal shift, run from 32 to 948 cm⁻¹, and number 201. The lowest one's kinetic energy is 86% Bi, and the highest one's 87% O and 13% Mo. With the field that a long polar wave brings, the highest frequency in any direction is 949 cm⁻¹."]}, "run_times": {"this_calculation": ["Our DFT code, PBE DFPT Γ-point phonons, permittivity and Born charges with their ground state (68 atoms, 20 k-points, 256-point k-mesh for the field's response in a reduced basis): 89 min on 32 vCPUs (AMD EPYC)."]}}